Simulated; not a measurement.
{"formula": "YPt2Zn5", "space_group": "Immm", "property": "optical response and colour of a metal", "method": {"name": "r²SCAN", "program": "dft", "known_error": "In our tests on 21 metals, its reflectance near 633 nm missed the measured one by 4 percentage points in the median, but by 19 to 28 in copper, TiN and AuAl₂, and in an earlier test by 38 in VN."}, "notes": ["The spectrum is that of independent particles, without local fields or spin–orbit coupling. The free electrons' damping isn't calculated, but taken as 0.1 eV. The transitions between bands are smeared by 0.1 eV, and their lifetimes, which would smooth peaks and dips, are left out.", "A reflectance is a flat surface's at normal incidence, and the colour is that of its mirror reflection in daylight. They and ε are means over polarisations. The film is free-standing and has that mean ε, and the sunlight is AM1.5G. The sphere is far smaller than the wavelength, and a value for a range is a mean over photon energy.", "The lowest plasmon is taken as the first energy at which ε₁ rises through zero with an ε₂ under 2, or under 5 if that zero is sharp. The strongest peak of energy loss can lie far higher. Over 8 eV ε₁ often grazes zero, so the plasmon can be many eV wide, and another zero could have counted. Its energy hasn't been tested against measurement."], "structure": {"cell": {"a": 3.783, "b": 7.479, "c": 9.692}, "sites": [["Y", "2a", 0, 0, 0], ["Pt", "4j", 0.5, 0, 0.238], ["Zn", "2d", 0.5, 0, 0.5], ["Zn", "8l", 0, 0.1869, 0.3574]], "relaxed_in": "r²SCAN", "starting_structure": "a calculated one from the Alexandria database"}, "values": {"unscreened_plasma_energy_of_free_electrons_eV": 5.27, "least_unscreened_plasma_energy_over_polarisations_eV": 4.6, "polarisation_of_plasmon_and_onset": "along a", "lowest_plasmon_eV": 11.68, "interband_onset_eV": null, "reflectance_percent": {"450 nm": 61, "550 nm": 67, "633 nm": 73, "650 nm": 74}, "permittivity_at_633_nm": {"ε1": -16, "ε2": 17}, "interband_ε2": {"0.5 eV": 89, "0.75 eV": 72, "1 eV": 50, "1.25 eV": 33, "1.5 eV": 25, "2 eV": 15, "3 eV": 8.8, "5 eV": 5.8}, "plasmonic_quality_−ε1/ε2_at_633_nm": 0.99, "colour_CIELAB": {"L*": 86, "a*": 3, "b*": 6, "C*": 7}, "sunlight_absorbed_by_an_opaque_piece_percent": 28, "daylight_through_a_10_nm_film_percent": 29, "width_of_hyperbolic_range_eV": 0.0, "absorption_of_a_small_sphere_in_water_um2_per_um3": {"400 to 700 nm": 20, "700 to 1350 nm": 3.4}, "mean_interband_ε2_from_800_to_2500_nm": 51}, "ground_state": {"method": "r²SCAN", "program": "dft", "energy_above_hull_meV_per_atom": 62, "magnetic_order": "none"}, "notes_on_the_results": {"notes": ["The free electrons' plasma energy is 5.27 eV (5.8 along a, 4.6 along b and 5.3 along c). The plasmon is given for light polarised along a, where the crystal conducts best. With the transitions between bands, the lowest plasmon lies at 11.68 eV, where that polarisation's ε₁ rises through zero and ε₂, with the free electrons' part, is 1.5.", "Up to 8 eV, the mean ε₂ of the transitions between bands has a local peak of 8.1 at 4.4 eV. For light polarised along a, the ε₂ of the transitions between bands is already over 1 at 0.3 eV, the lowest energy that is looked at, so no onset is given. A clear window, in which it stays under 1 just above the plasmon, is looked for only where the plasmon lies under 5 eV.", "The absorption of a small sphere of it in water has no strong, clear peak between 0.5 and 5 eV, but rises to 90 μm² per μm³ by 5 eV. The sphere's plasmon needs ε₁ near −3.5 and a small ε₂.", "From 3.69 eV to 4.45 eV, ε₁ is negative for one polarisation and positive for another. But to count as hyperbolic it has to be larger in size than ε₂ in both, and no such range is 0.05 eV wide. Within that stretch it comes nearest at 4.12 eV, where ε is −2.3 + 7.3i along a, −1.9 + 8.0i along b and 1.9 + 7.2i along c."]}, "run_times": {"this_property": ["r²SCAN single point with independent-particle optics (8 atoms, 540 k-points, 270-point k-mesh for the optics, 112 bands, k·p interpolation between the k-points): 1.9 min on 4 vCPUs (AMD EPYC)."]}}